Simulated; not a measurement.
{"formula": "K3Tl2Br5", "space_group": "C2/m", "property": "Bader charges", "method": {"name": "r²SCAN+rVV10, with Bader's analysis of the density", "program": "our DFT code", "known_error": "In our tests on over 100 crystals, our DFT code's and VASP's mean charges of an element differed by 0.01 e in the median, and by about 0.3 e at most, in perchlorates, where our DFT code's match a calculation with all the electrons."}, "notes": ["A Bader charge is not an oxidation state: in a salt it's usually smaller, and in an alloy it also counts how the atoms share the space.", "Our own script averages the atoms' charges, and gives any maximum of the density on a bond between two like atoms of a non-metal or metalloid to those atoms.", "The values leave out spin–orbit coupling.", "The remaining notes are on the crystal's structure and ground state.", "Without spin–orbit coupling, the gap in r²SCAN+rVV10 of a halide of Tl or Pb is typically about 10% too narrow.", "With spin–orbit coupling a gap in r²SCAN+rVV10 is usually too narrow, so it needn't be nearer the real one than the gap without."], "structure": {"cell": {"a": 16.847, "b": 4.384, "c": 12.073, "beta": 126.97}, "sites": [["K", "2a", 0, 0, 0], ["K", "4i", 0.3887, 0, 0.6275], ["Tl", "4i", 0.1708, 0, 0.7703], ["Br", "2d", 0, 0.5, 0.5], ["Br", "4i", 0.2089, 0, 0.3005], ["Br", "4i", 0.3952, 0, 0.0795]], "relaxed_in": "r²SCAN+rVV10", "starting_structure": "a calculated one from the Alexandria database"}, "values": {"mean_charges_e": {"K": 0.83, "Tl": 0.7, "Br": -0.78}, "mean_basin_volumes_Å3": {"K": 21.9, "Tl": 33.9, "Br": 43.2}}, "ground_state": {"method": "r²SCAN+rVV10", "program": "our DFT code", "energy_above_hull_meV_per_atom": 72, "magnetic_order": "none"}, "run_times": {"this_property": ["Our DFT code, r²SCAN+rVV10 single point with Bader charges (10 atoms, 120 k-points): 9 s on 16 vCPUs (Intel Xeon)."]}}